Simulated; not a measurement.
{"formula": "Ca2La3Ge3", "space_group": "P6_3/mcm", "property": "magnetic moments under pressure", "method": {"name": "r²SCAN, from cells of slightly less and more volume with the shape and atoms relaxed, at 0 K", "program": "dft", "known_error": "In our tests of r²SCAN on three strongly magnetic metals, the net moment's fall with pressure was within 12% of the measured one in two of them, but three times too small in YFe₂, and in 29 crystals whose d ln m/d ln V was 1 or more, another meta-GGA found no magnetic order in half, and typically differed by a factor of two in the rest."}, "caution": "The crystal's structure or ground state is in some doubt; see the notes after the results.", "structure": {"cell": {"a": 8.986, "c": 6.719}, "sites": [["Ca", "4d", "1/3", "2/3", 0], ["La", "6g", 0.2706, 0, 0.25], ["Ge", "6g", 0.621, 0, 0.25]], "relaxed_in": "r²SCAN", "starting_structure": "a calculated one from the Alexandria database"}, "values": {"log_moment_slope_with_log_volume": 0.02, "hydrostatic_bulk_modulus_GPa": 49.7}, "ground_state": {"method": "r²SCAN", "program": "dft", "energy_above_hull_meV_per_atom": 0, "magnetic_order": "antiferromagnetic"}, "notes_on_the_results": {"notes": ["With 2% less and more volume (steps of 0.02 in ln V), and the shape and atoms relaxed, in the same magnetic order, the pressure changes by +1.03 and −0.96 GPa, which is a bulk modulus of 49.7 GPa. Each 1% of volume changes a by 0.27% and c by 0.46%.", "The integral of the spin density's size, which is 0.11 μB per atom, changes by +0.03% when squeezed and by +0.10% when stretched, so d ln m/d ln V is 0.02.", "The remaining notes are on the crystal's structure and ground state.", "Only some starts reach its moments, and DFT often gives such a metal moments that the real one lacks, so this one's may not be real."]}, "run_times": {"this_property": ["r²SCAN relaxation in a fixed cell, 6 runs (32 atoms, 108 k-points, spin-polarised): from 55 s (1 step) to 3.7 min (4 steps) on 16 vCPUs, summing to 11 min."]}}